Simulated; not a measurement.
{"formula": "V12CoAl3", "space_group": "Pmmm", "property": "surface energy and work function", "of": {"face": "(0 0 1)", "terminations": ["V, with V2Al at 1.18 Å beneath it as cut", "V2Al, with V at 1.26 Å and V2Al at 2.44 Å beneath it as cut"]}, "method": {"name": "r²SCAN on a slab", "program": "dft"}, "notes": ["The cut breaks 40.4 V–V (2.53 to 3.01 Å) and 26.9 V–Al (2.65 to 2.72 Å) bonds per nm², for the two new faces together.", "The slab's two sides differ, so its energy and stress are their means, and any pair of numbers is in the order of the terminations.", "The slab is bare and stoichiometric. A learned potential (PET-OMat) chose its cut and starting positions, from which r²SCAN relaxed it, with its middle held.", "The remaining notes are on the crystal's structure and ground state.", "r²SCAN puts the magnetic metals Cr, Fe and Co too low in energy beside many of their compounds, so one that has been made can seem unstable, most of all where that element is among its competing phases."], "caution": "Some of these results are doubtful; see the notes after them.", "structure": {"cell": {"a": 4.72, "b": 4.719, "c": 9.535}, "sites": [["V", "2m", 0, 0.2559, 0], ["V", "2n", 0, 0.2386, 0.5], ["V", "2s", 0.5, 0, 0.1145], ["V", "2s", 0.5, 0, 0.3675], ["V", "4x", 0.257, 0.5, 0.2417], ["Co", "1f", 0.5, 0.5, 0], ["Al", "1h", 0.5, 0.5, 0.5], ["Al", "2q", 0, 0, 0.2489]], "relaxed_in": "r²SCAN", "starting_structure": "a calculated one from the Alexandria database", "slab": {"atoms": 32, "thickness_A": 19.1, "surface_cell": {"a": 4.72, "b": 4.72, "gamma": 90.0}}}, "values": {"mean_surface_energy_J_per_m2": null, "work_function_eV": null}, "ground_state": {"method": "r²SCAN", "program": "dft", "energy_above_hull_meV_per_atom": 79, "magnetic_order": "antiferromagnetic", "kind_of_order_is_decided_in_this_method": false}, "notes_on_the_results": {"notes": ["Those differ slightly, which adds to the error of any difference between the runs, and can by itself fail a check.", "The slab, or the cell that it's set against, may not have kept the crystal's state of spins and orbitals. So its figures are unreliable, and none is given as a value.", "The remaining notes are on the crystal's structure and ground state.", "The magnetic order is undecided, since the lowest states are too close to rank with confidence. DFT often gives a metal weak moments that the real one lacks, so this one's may not be real."], "on_the_method": {"known_error": "None applies, since it gives no value."}}, "run_times": {"this_property": ["The learned potential PET-OMat, first guess at the structure, which DFT may not use (16 atoms): 7 s on 4 vCPUs (AMD EPYC).", "The learned potential PET-OMat, screening and relaxations of candidate slabs, 3 runs (at most 96 atoms): from 63 s (1 face) to 3.2 min (15 faces) on 16 vCPUs, summing to 5.4 min.", "r²SCAN relaxation in a fixed cell, with its SCF unconverged, 6 runs (spin-polarised, cell with vacuum): from 32 min (32 atoms, 64 k-points, 3 steps) to 4.3 h (96 atoms, 16 k-points) on 16 vCPUs, summing to 15 h.", "r²SCAN relaxation in a fixed cell, 2 runs (spin-polarised, cell with vacuum): 2.1 h (32 atoms, 64 k-points, 5 steps) and 4.2 h (48 atoms, 32 k-points, 8 steps) on 32 vCPUs (Intel Xeon).", "r²SCAN single point, 8 runs (spin-polarised): from 62 s (16 atoms, 1,008 k-points) to 25 min (64 atoms, 81 k-points, cell with vacuum) on 16 vCPUs, summing to 64 min.", "r²SCAN relaxation in a fixed cell, 2 runs (spin-polarised, cell with vacuum): 4.1 min (48 atoms, 32 k-points, 9 steps) and 12 min (64 atoms, 36 k-points, 5 steps) on 16 vCPUs (AMD EPYC).", "r²SCAN relaxation in a fixed cell, out of memory, 2 runs (96 atoms, 16 k-points, spin-polarised, cell with vacuum): 5 to 10 s each on 32 vCPUs (Intel Xeon).", "Together these used 463 vCPU-hours.", "These runs were for 6 cuts of its faces together."]}}